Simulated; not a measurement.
{"formula": "Rb4SnGeSe6", "space_group": "P1", "property": "effective masses", "method": {"name": "r²SCAN+rVV10 without spin–orbit coupling or phonons, as the bare bands' conductivity masses, averaged over each edge's carriers at 300 K", "program": "The DFT code and BoltzTraP2 26.3.1", "known_error": "We have no test on bands as narrow as its holes', whose masses depend strongly on the functional, and whose real carriers often hop as small polarons, while in our tests the electrons' masses of 12 semiconductors were 8% off HSE06's."}, "notes": ["A carrier's mass is the harmonic mean over directions.", "The distance to the next band is the least at one k-point, among the states within 0.1 eV of the edge.", "Spin–orbit coupling on its heavy atoms can change the masses markedly.", "Coordinates of k are in the reciprocal axes of the conventional cell.", "The remaining notes are on the crystal's structure and ground state.", "The gap in r²SCAN+rVV10 is typically 20 to 30% too narrow, by our tests."], "structure": {"cell": {"a": 7.112, "b": 7.728, "c": 8.898, "alpha": 73.6, "beta": 70.81, "gamma": 65.87}, "sites": [["Rb", "1a", 0, 0, 0], ["Rb", "1a", 0.1789, 0.3972, 0.2557], ["Rb", "1a", 0.4342, 0.745, 0.4446], ["Rb", "1a", 0.7364, 0.6592, 0.8147], ["Sn", "1a", 0.7192, 0.1441, 0.4416], ["Ge", "1a", 0.4486, 0.2613, 0.819], ["Se", "1a", 0.25, 0.5758, 0.8504], ["Se", "1a", 0.3448, 0.1653, 0.6249], ["Se", "1a", 0.4667, 0.0232, 0.0443], ["Se", "1a", 0.7047, 0.398, 0.1997], ["Se", "1a", 0.803, 0.2496, 0.6587], ["Se", "1a", 0.9297, 0.8066, 0.4078]], "relaxed_in": "r²SCAN+rVV10", "starting_structure": "a calculated one from the Open Quantum Materials Database"}, "values": {"electron_mass_mₑ": 1.5, "electron_masses_by_direction_mₑ": {"at 10° from c": 0.81, "at 12° from [11−1]": 2.0, "at 12° from [1−10]": 3.2}, "electron_density_of_states_mass_mₑ": 1.7, "effective_density_of_conduction_states_at_300_K_per_cm3": 5.7e+19, "conduction_bottom_at": "zone-boundary point k = (0, 0.5, 0)", "distance_to_the_next_conduction_band_eV": 0.31, "hole_mass_mₑ": 3.2, "hole_masses_by_direction_mₑ": {"at 9° from a": 1.4, "at 12° from [01−1]": 6.0, "at 17° from [1−1−1]": 27}, "hole_density_of_states_mass_mₑ": 6.3, "effective_density_of_valence_states_at_300_K_per_cm3": 3.9e+20, "valence_top_at": "near k = (0, 0.4, 0.32)", "distance_to_the_next_valence_band_eV": 0.01}, "ground_state": {"method": "r²SCAN+rVV10", "program": "dft", "energy_above_hull_meV_per_atom": 2, "magnetic_order": "none"}, "run_times": {"this_property": ["r²SCAN+rVV10 single point with band energies, 5 runs (12 atoms, 36 k-points): from 19 s (bands at 62 k-points) to 65 s (bands at 320 k-points) on 16 vCPUs, summing to 3.3 min.", "r²SCAN+rVV10 single point with band energies (12 atoms, 36 k-points, bands at 1 k-point): 22 s on 4 vCPUs (Intel Xeon).", "BoltzTraP2, band interpolation and Boltzmann transport (12 atoms, 8 bands, 587 irreducible k-points): 7 s on 4 vCPUs (AMD EPYC).", "Together these used 55 vCPU-minutes."]}}